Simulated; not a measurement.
{"formula": "Y4Bi2PSe", "space_group": "P2/m", "property": "electric field gradients and quadrupole couplings", "method": {"name": "r²SCAN+rVV10", "program": "dft", "known_error": "In our tests on 74 crystals, 83 quadrupole couplings of various elements lay typically 10% from the measured ones, and within 25% four times in five, though small ones can be far off."}, "notes": ["The gradients are for atoms at rest. Vzz is the tensor's principal value of largest size. A coupling is the size of eQVzz/h, for the isotope's tabulated quadrupole moment Q (Stone, IAEA, INDC(NDS)-0833, 2021, and for Bi arXiv:2503.19488). A site's number counts its element's sites in the structure's order. The gradients are calculated with harder PAW data than usual, which can change the gradients at elements other than Bi by about a tenth.", "Spin–orbit coupling is left out, which can move the gradients at and beside Bi. In our tests it moved some heavy elements' by next to nothing, and Bi's in Bi₂Se₃ by over half."], "caution": "Some of these results are doubtful; see the notes after them.", "structure": {"cell": {"a": 7.327, "b": 4.218, "c": 7.382, "beta": 109.26}, "sites": [["Y", "2m", 0.2335, 0, 0.725], ["Y", "2n", 0.2472, 0.5, 0.2704], ["Bi", "1a", 0, 0, 0], ["Bi", "1e", 0.5, 0.5, 0], ["P", "1f", 0, 0.5, 0.5], ["Se", "1g", 0.5, 0, 0.5]], "relaxed_in": "r²SCAN+rVV10", "starting_structure": "a calculated one from the Alexandria database"}, "values": {"sites": {"Y1": {"Vzz_1e21_V_per_m2": 2.72, "asymmetry": 0.04}, "Y2": {"Vzz_1e21_V_per_m2": -2.71, "asymmetry": 0.23}, "Bi1": {"Vzz_1e21_V_per_m2": 4.11, "asymmetry": 0.18, "Vzz_axis": "at 44° to its shortest bond (to Y)", "isotope": "209Bi", "quadrupole_coupling_size_MHz": 42.0, "highest_NQR_line_MHz": 6.98}, "Bi2": {"Vzz_1e21_V_per_m2": 5.7, "asymmetry": 0.02, "Vzz_axis": "at 67° to its shortest bond (to Y)", "isotope": "209Bi", "quadrupole_coupling_size_MHz": 58.1, "highest_NQR_line_MHz": 9.69}, "P": {"Vzz_1e21_V_per_m2": -0.9, "asymmetry": 0.33}, "Se": {"Vzz_1e21_V_per_m2": -3.45, "asymmetry": 0.21}}}, "ground_state": {"method": "r²SCAN+rVV10", "program": "dft", "energy_above_hull_meV_per_atom": 67, "magnetic_order": "none"}, "notes_on_the_results": {"notes": ["By Löwdin's projections, Bi1's p orbital along the axis of Vzz holds 1.31 electrons, and the two across it 1.31 each on average; Bi2's p orbital along the axis of Vzz holds 1.33 electrons, and the two across it 1.32 each on average. These counts move charge from anions to cations, so they compare only between sites with like neighbours, and to about 0.03 electron. In our tests an imbalance of under 0.2 electron followed the gradient poorly.", "At Y1, Y2, P and Se, a coarser mesh of k-points may change the gradient by up to a quarter, or by 0.04 × 10²¹ V/m² where it is small."]}, "run_times": {"this_property": ["r²SCAN+rVV10 single point with electric field gradients, 2 runs (8 atoms, 800 eV cutoff): 44 s (864 k-points) and 94 s (1,760 k-points) on 16 vCPUs (AMD EPYC).", "r²SCAN+rVV10 single point (8 atoms, 420 k-points): 20 s on 16 vCPUs (AMD EPYC).", "Together these used 42 vCPU-minutes."]}}